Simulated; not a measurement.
{"formula": "HgSe", "space_group": "F-43m", "property": "the optical frequencies, with the atoms that move in each", "method": {"name": "lattice dynamics at Γ, starting from the crystal as relaxed in PBE+D3", "program": "our DFT code", "run_in": "PBE+D3", "as_run": ["Our DFT code calculated the vibrations at Γ by perturbation theory in PBE+D3, for the relaxed crystal."], "in_general": "The harmonic frequencies at the zone centre of the primitive cell are calculated in the ground state's own method and magnetic order, for a metal or an insulator. They leave out the longitudinal shift, anharmonicity and the rest of the zone, so they can't show that a crystal is stable. Against 15 or more crystals' measurements, r²SCAN's and HSE06's highest frequency was typically 2 or 3% off, more if soft. Our DFT code gives the force constants, or VASP the forces on displaced atoms, from which our own scripts take them. The scripts impose the crystal's symmetry and the acoustic sum rule, and find the modes."}, "notes": ["Our DFT code calculated the vibrations at Γ by perturbation theory in PBE+D3, for the relaxed crystal."], "structure": {"cell": {"a": 6.172}, "sites": [["Hg", "4a", 0, 0, 0], ["Se", "4c", 0.25, 0.25, 0.25]], "relaxed_in": "PBE+D3", "starting_structure": "a measured one from the Crystallography Open Database"}, "values": {"lowest_optical_vibration_at_Γ_in_cm⁻¹": 122, "highest_vibration_at_Γ_without_the_longitudinal_shift_in_cm⁻¹": 122}, "notes_on_the_results": {"notes": ["Optical vibrations at Γ in cm⁻¹: 122 (×3). Its kinetic energy is 72% Se and 28% Hg.", "Each element's frequency in cm⁻¹, if one of its atoms moved in every primitive cell, all in step, with the other atoms held, as a root mean square over sites and directions: Hg 65 and Se 103. The root mean square of all the frequencies at Γ, with the three acoustic ones as zero, is 86 cm⁻¹."]}, "run_times": {"this_calculation": ["Our DFT code, PBE+D3 DFPT Γ-point phonons with their ground state (2 atoms, 15×15×15 k-mesh): 27 s on 4 vCPUs (Intel Xeon)."]}}